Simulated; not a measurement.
{"formula": "NdTbH2I4", "space_group": "P-6m2", "property": "relaxed structure and formation energy", "method": {"name": "r²SCAN+rVV10", "program": "our DFT code", "known_error": "On layered crystals in our tests, it missed measured formation enthalpies by 0.08 eV per atom and volumes by 1.9% on average. Its competing phases and elements may have used any of our builds. Put on one zero, their energies agreed within 0.13 meV per atom in nine of ten, but about one magnetic run in fifty ended in another state."}, "notes": ["A learned potential took the relaxation's first steps, and DFT finished it. No distortion of lower symmetry was looked for, except any that an order of spins or orbitals brings, so the crystal may be unstable against one.", "The values with spin–orbit coupling rest on a further run, with no atom moved. All the others leave it out. In our tests on six compounds, our DFT code and VASP differed by 0.01 eV per atom on average in the coupling's effect on the formation energy.", "The hull is built from a list of measured and predicted phases of these elements, in the same method. Most of those were relaxed by a learned potential and then loosely by DFT, which in a few left the potential's cell as it was.", "The formation energy leaves out zero-point energy, which matters with so much hydrogen.", "A label such as H1 counts that element's sites, in the structure's order.", "Our list of phases has no other structure of this formula, so none was compared.", "Nd and Tb are calculated as trivalent, with their 4f electrons held in the core, so those moments and levels are left out. Their PAW files are pslibrary's, regenerated with an added f projector that was set by agreement with VASP.", "Holding 4f in the core leaves false steps in formation energy from one lanthanide to the next. The energy above the hull mostly cancels these steps. A frozen 4f shell overstates the lanthanides' contraction. In our r²SCAN tests against measured cells, insulators' volumes were typically 2% too large with Pr or Nd and 1 to 2% too small with Dy to Tm, against 0.5% too large with Y, La or Lu.", "The gap in r²SCAN+rVV10 is usually too narrow, but the 4f levels that are left out, above all Pr's and Tb's, can really lie inside a wide gap, and make the real one narrower still.", "With spin–orbit coupling a gap in r²SCAN+rVV10 is usually too narrow, so it needn't be nearer the real one than the gap without.", "Its values with spin–orbit coupling are our DFT code's without it, plus the changes that VASP finds in r²SCAN, since our DFT code can't add it with our PAW files that hold 4f electrons in the core."], "structure": {"cell": {"a": 4.051, "c": 15.491}, "sites": [["Nd", "1a", 0, 0, 0], ["Tb", "1b", 0, 0, 0.5], ["H", "1c", "1/3", "2/3", 0], ["H", "1f", "2/3", "1/3", 0.5], ["I", "2h", "1/3", "2/3", 0.365], ["I", "2i", "2/3", "1/3", 0.1409]], "relaxed_in": "r²SCAN+rVV10", "before_relaxation": {"source": "a calculated one from the Open Quantum Materials Database", "space_group": "P-6m2", "cell": {"a": 4.074, "c": 16.553}, "sites": [["Nd", "1a", 0, 0, 0], ["Tb", "1b", 0, 0, 0.5], ["H", "1c", "1/3", "2/3", 0], ["H", "1f", "2/3", "1/3", 0.5], ["I", "2h", "1/3", "2/3", 0.3734], ["I", "2i", "2/3", "1/3", 0.1318]]}}, "values": {"formation_energy_eV_per_atom": -1.425, "energy_above_hull_meV_per_atom": 4, "band_gap_eV": 3.11, "gap_is_direct": false, "least_direct_gap_eV": 3.34, "density_g_per_cm3": 6.13, "volume_Å3_per_atom": 27.52, "magnetic_order_without_4f_moments": "none", "formation_energy_with_spin_orbit_eV_per_atom": -1.408, "band_gap_with_spin_orbit_eV": 2.96, "least_direct_gap_with_spin_orbit_eV": 3.22, "dimensions_of_bonding": 2, "is_polar": false, "nearest_neighbours_Å": {"Nd–H": 2.34, "Tb–H": 2.34, "Tb–I": 3.14, "Nd–I": 3.2}, "neighbours": {"Nd": "3 H at 2.34 Å and 6 I at 3.20 Å [NdH₃I₆ tricapped trigonal prism]", "Tb": "3 H at 2.34 Å and 6 I at 3.14 Å", "H1": "3 Nd at 2.34 Å", "H2": "3 Tb at 2.34 Å", "I1": "3 Tb at 3.14 Å", "I2": "3 Nd at 3.20 Å"}, "lowest_mixture_of_other_formulas": [{"formula": "NdHI2", "space_group": "P6_3/mmc", "share_of_atoms": 0.5, "formation_energy_eV_per_atom": -1.443, "structure_is_from": "OQMD"}, {"formula": "TbHI2", "space_group": "R3m", "share_of_atoms": 0.5, "formation_energy_eV_per_atom": -1.415, "structure_is_from": "OQMD"}], "energy_above_that_mixture_meV_per_atom": 4}, "notes_on_the_results": {"notes": ["Through its 3 H and 6 I, Nd shares faces with 6 Nd. Through its 3 H and 6 I, Tb shares faces with 6 Tb.", "The strongest bonds, judged by their lengths, form layers, and the shortest contact between those is I–I at 4.19 Å.", "The formation energy is relative to double hcp Nd, hcp Tb (taken without spin, though weak 5d moments would lower that metal by about 20 meV per atom in r²SCAN with 4f frozen), H₂ molecules and solid I₂.", "No moments survive from a start with parallel spins.", "The band gap is indirect, from a point near k = (0.03, 0, 0) to a point near k = (0.14, 0.11, 0). The least direct gap lies at a point near k = (0.1, 0, 0). Here k is in the reciprocal axes of the conventional cell.", "In VASP's r²SCAN, the gap with spin–orbit coupling is 2.99 eV, against 3.14 eV without it. Its band edges weren't searched for again with spin–orbit coupling, so its gap with that may be too wide."]}, "run_times": {"relaxation_and_ground_state": ["The learned potential PET-OMat, first guess at the structure, which DFT may not use (8 atoms): 9 s on 4 vCPUs (AMD EPYC).", "Our DFT code, r²SCAN+rVV10 single point (8 atoms, 72 k-points, spin-polarised): 22 s on 4 vCPUs (Intel Xeon).", "Our DFT code, r²SCAN+rVV10 relaxation (8 atoms, 72 k-points, 6 steps): 18 s on 4 vCPUs (Intel Xeon).", "Our DFT code, r²SCAN+rVV10 relaxation (8 atoms, 243 k-points, 4 steps): 9 s on 16 vCPUs (Intel Xeon).", "Our DFT code, r²SCAN+rVV10 single point with band energies, 3 runs (8 atoms, 72 k-points): from 21 s (bands at 14 k-points) to 30 s (bands at 47 k-points) on 4 vCPUs (AMD EPYC), summing to 75 s."]}}